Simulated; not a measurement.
{"formula": "BaCaPuO6", "space_group": "P-31c", "property": "refractive index and optical absorption", "method": {"name": "r²SCAN with spin–orbit coupling, by independent particles, with the shift that would give HSE06's gap without the coupling, and without excitons, local fields or phonons", "program": "dft", "known_error": "In our tests it missed 15 measured gaps of compounds of Tl, Pb or Bi by 0.4 eV on average, mostly too low, and eight refractive indices were 4% too high."}, "notes": ["Each transition is smeared by 0.1 eV, which limits how well an onset is placed.", "The remaining notes are on the crystal's structure and ground state.", "The ground state's two gaps alone don't show whether spin–orbit coupling has inverted the bands.", "Where empty 5f levels set the gap, that in r²SCAN can be far narrower than a hybrid functional's, and we haven't tested it against measurement.", "With spin–orbit coupling a gap in r²SCAN is usually too narrow, unless the bands are inverted, so it needn't be nearer the real one than the gap without."], "caution": "Some of these results are doubtful; see the notes after them.", "values": {"refractive_index_at_long_wavelengths": 2.04, "electronic_permittivity": 4.18, "refractive_index_at_589_nm": 2.32, "refractive_index_at_589_nm_by_polarisation": {"across c": 2.33, "along c": 2.29}, "birefringence_at_long_wavelengths": 0.068, "birefringence_at_589_nm": 0.046, "abbe_number": null, "onset_of_direct_absorption_at_1_per_μm_eV": 2.15, "onset_above_band_gap_eV": 0.0, "onset_of_direct_absorption_at_10_per_μm_eV": 3.72, "direct_absorption_at_589_nm_per_μm": 0, "efficiency_of_an_ideal_solar_cell_0.5_μm_thick_by_direct_absorption_percent": 18.2}, "structure": {"cell": {"a": 5.849, "c": 10.645}, "sites": [["Ba", "2b", 0, 0, 0], ["Ca", "2c", "1/3", "2/3", 0.25], ["Pu", "2d", "2/3", "1/3", 0.25], ["O", "12i", 0.0455, 0.3978, 0.6481]], "relaxed_in": "r²SCAN", "starting_structure": "a calculated one from the Alexandria database"}, "ground_state": {"method": "r²SCAN", "program": "dft", "energy_above_hull_meV_per_atom": 141, "magnetic_order": "none"}, "notes_on_the_results": {"notes": ["Every transition is moved up by 1.74 eV, which without the coupling would make the least direct gap 2.47 eV, as in HSE06. The coupling narrows r²SCAN's least direct gap by 0.32 eV, to 0.42 eV, which the shift makes 2.15 eV. It narrows r²SCAN's band gap by 0.32 eV, and the same change turns the 2.47 eV in HSE06 into 2.15 eV.", "Up to 9 eV, the mean ε₂, smoothed by 0.1 eV, has 5 peaks, of which the lowest in energy and the most prominent are 1.3 at 2.3 eV, 1.1 at 3.0 eV, 6.9 at 4.4 eV and 6.4 at 7.3 eV.", "The mean index doesn't rise from 656 nm to 486, where it is 2.18 and 2.03, so it has no Abbe number.", "Sunlight (AM1.5G) offers 11.5 mA/cm² above the band gap of 2.15 eV, of which a film 500 nm thick on a mirror, with no reflection at its front, absorbs 10.7. With only the radiative loss of a perfect absorber with that gap, a film's efficiency would be 18.2%. That is as uncertain as the absorption near the edge.", "Without the coupling, by the same functional and shift, absorption would reach 1 per μm at 2.47 eV, which is at its band gap of 2.47 eV; the index at 589 nm would be 2.16; a film's efficiency would be 10.6%.", "The shift exceeds the unshifted direct gap with the coupling, so the strength of the absorption near the edge is uncertain. r²SCAN misplaces the f levels of Pu, so the transitions from or to them are unreliable.", "HSE06's own gap with the coupling is 2.03 eV, where this spectrum takes 2.15."]}, "run_times": {"this_property": ["r²SCAN single point (18 atoms, 48 k-points): 10 s on 4 vCPUs (Intel Xeon).", "HSE06 single point with band energies (18 atoms, 75 k-points, bands at 4 k-points): 3.1 min on 16 vCPUs (Intel Xeon).", "r²SCAN+SOC single point with band energies (18 atoms, 75 k-points, with a search for the band edges over many further k-points): 1.7 min on 16 vCPUs (Intel Xeon).", "r²SCAN+SOC ground state and band symmetries (18 atoms, 144 k-points): 89 s on 16 vCPUs (Intel Xeon).", "r²SCAN+SOC single point with independent-particle optics (18 atoms, 144 k-points, 3,888-point k-mesh for the optics, 216 empty bands): 60 min on 32 vCPUs (Intel Xeon).", "r²SCAN single point with independent-particle optics (18 atoms, 144 k-points, 3,888-point k-mesh for the optics, 108 empty bands): 1.9 min on 16 vCPUs (AMD EPYC).", "r²SCAN single point with independent-particle optics (18 atoms, 144 k-points, 108 empty bands, k·p interpolation between the k-points): 25 min on 4 vCPUs (Intel Xeon).", "Together these used 36 vCPU-hours."]}}